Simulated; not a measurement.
{"formula": "Ba2MgPd4Bi3", "space_group": "P-4m2", "property": "electric field gradients and quadrupole couplings", "method": {"name": "r²SCAN+rVV10", "program": "our DFT code", "known_error": "In our tests on 74 crystals, 83 quadrupole couplings of various elements lay typically 10% from the measured ones, and within 25% four times in five, though small ones can be far off."}, "notes": ["The gradients are for atoms at rest. Vzz is the tensor's principal value of largest size. A coupling is the size of eQVzz/h, for the isotope's tabulated quadrupole moment Q (Stone, IAEA, INDC(NDS)-0833, 2021, and for Bi arXiv:2503.19488). A site's number counts its element's sites in the structure's order. The gradients are calculated with harder PAW data than usual, which can change the gradients at elements other than Bi by about a tenth.", "Spin–orbit coupling is left out, which can move the gradients at and beside Bi. In our tests it moved some heavy elements' by next to nothing, and Bi's in Bi₂Se₃ by over half."], "caution": "Some of these results are doubtful; see the notes after them.", "values": {"sites": {"Ba": {"Vzz_1e21_V_per_m2": -1.34, "asymmetry": 0.6, "isotope": "137Ba", "quadrupole_coupling_size_MHz": 7.66, "highest_NQR_line_MHz": 4.05}, "Mg": {"Vzz_1e21_V_per_m2": 1.26, "asymmetry": 0.0, "isotope": "25Mg", "quadrupole_coupling_size_MHz": 6.05, "highest_NQR_line_MHz": 1.81}, "Pd1": {"Vzz_1e21_V_per_m2": 2.94, "asymmetry": 0.0, "isotope": "105Pd", "quadrupole_coupling_size_MHz": 46.9, "highest_NQR_line_MHz": 14.1}, "Pd2": {"Vzz_1e21_V_per_m2": 1.96, "asymmetry": 0.0, "isotope": "105Pd", "quadrupole_coupling_size_MHz": 31.3, "highest_NQR_line_MHz": 9.4}, "Pd3": {"Vzz_1e21_V_per_m2": 9.85, "asymmetry": 0.26, "isotope": "105Pd", "quadrupole_coupling_size_MHz": 157, "highest_NQR_line_MHz": 46.6}, "Bi1": {"Vzz_1e21_V_per_m2": -15.3, "asymmetry": 0.0, "Vzz_axis": "along c", "isotope": "209Bi", "quadrupole_coupling_size_MHz": 156, "highest_NQR_line_MHz": 26.0}, "Bi2": {"Vzz_1e21_V_per_m2": 11.0, "asymmetry": 0.78, "Vzz_axis": "along c (towards a neighbouring Pd)", "isotope": "209Bi", "quadrupole_coupling_size_MHz": 113, "highest_NQR_line_MHz": 17.8}}}, "structure": {"cell": {"a": 4.797, "c": 10.963}, "sites": [["Ba", "2g", 0, 0.5, 0.2596], ["Mg", "1a", 0, 0, 0], ["Pd", "1c", 0.5, 0.5, 0.5], ["Pd", "1d", 0, 0, 0.5], ["Pd", "2g", 0, 0.5, 0.8783], ["Bi", "1b", 0.5, 0.5, 0], ["Bi", "2g", 0, 0.5, 0.6263]], "relaxed_in": "r²SCAN+rVV10", "starting_structure": "a calculated one from the Alexandria database"}, "ground_state": {"method": "r²SCAN+rVV10", "program": "our DFT code", "energy_above_hull_meV_per_atom": 54, "magnetic_order": "none"}, "notes_on_the_results": {"notes": ["By Löwdin's projections, Bi1's p orbital along the axis of Vzz holds 1.22 electrons, and the two across it 1.25 each on average; Bi2's p orbital along the axis of Vzz holds 1.13 electrons, and the two across it 1.17 each on average. These counts move charge from anions to cations, so they compare only between sites with like neighbours, and to about 0.03 electron. In our tests an imbalance of under 0.2 electron followed the gradient poorly.", "The gradient at Pd1, Pd2 and Pd3 is what is left of large parts that cancel. In our repeats of gradients over 0.3 × 10²¹ V/m² that passed our other checks, our DFT code's and VASP's sizes differed by over a quarter at 3 of 36 sites of Pd and 12 of 55 of Pt.", "At Ba, Mg, Pd1, Pd2 and Pd3, a coarser mesh of k-points may change the gradient by up to a quarter, or by 0.04 × 10²¹ V/m² where it is small."]}, "run_times": {"this_property": ["Our DFT code, r²SCAN+rVV10 single point with electric field gradients, 2 runs (10 atoms, 800 eV cutoff): 60 s (726 k-points) and 87 s (1,568 k-points) on 16 vCPUs (AMD EPYC).", "Our DFT code, r²SCAN+rVV10 single point (10 atoms, 384 k-points): 56 s on 4 vCPUs (AMD EPYC).", "Together these used 43 vCPU-minutes."]}}